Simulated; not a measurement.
{"formula": "Gd0.75Sc0.25AlO3", "space_group": "Pnma", "property": "random alloy", "of": {"alloy": "Gd1-xScxAlO3", "x": 0.25}, "method": {"name": "r²SCAN on a special quasirandom cell of 80 atoms, at 0 K and without the entropy of mixing; the gap is HSE06's without spin–orbit coupling, from that cell's highest filled level to its lowest empty one", "program": "The DFT code, and icet 4.0 for the arrangement"}, "notes": ["The gap is that of one small arrangement, whose outermost levels may lie on a few atoms, so it can differ in a larger cell.", "In our tests two codes' mixing energies differed by up to 1.3 meV per atom, which here would be 0.03 eV in the interaction parameter.", "r²SCAN can choose the wrong magnetic order for an end member, or give one to a crystal that really has none.", "The cell holds only 4 Sc atoms, so it is a rough stand-in for a random alloy.", "Our list of phases has no other structure of this formula, so none was compared."], "values": {"band_gap_eV": 6.42, "mixing_energy_meV_per_atom": 23.8, "interaction_parameter_eV_per_shared_site": 0.634, "formation_energy_eV_per_atom": -3.553, "net_spin_moment_μB_per_atom": 0.0, "mean_sizes_of_spin_moments_in_atomic_spheres_μB": {"Gd": 6.85}, "density_g_per_cm3": 6.68, "volume_Å3_per_atom": 10.15, "volume_above_vegards_law_percent": 0.6}, "structure": {"cell": {"a": 5.305, "b": 7.389, "c": 5.177}, "sites": [[{"Gd": 0.75, "Sc": 0.25}, "4c", 0.0496, 0.25, 0.4869], ["Al", "4a", 0, 0, 0], ["O", "4c", 0.4771, 0.25, 0.5871], ["O", "8d", 0.2089, 0.5462, 0.7088]], "relaxed_in": "r²SCAN", "starting_structure": "one between the relaxed GdAlO3 and ScAlO3, both begun in the structure of GdAlO3, which is a measured one from the Crystallography Open Database"}, "ground_state": {"method": "r²SCAN", "program": "dft", "energy_above_hull_meV_per_atom": 38}, "notes_on_the_results": {"notes": ["Among measured and predicted phases the hull is of Gd3Al5O12 (Ia-3d) and Gd3Sc2Al3O12 (Ia-3d), and lies 14 meV per atom below the end members in this structure, from which the mixing energy is taken.", "The cell's spins were started in the antiferromagnetic order that was found for GdAlO3. No other start was tried, so a lower state may exist, and a real alloy's spins may be disordered. The mixing energy is taken from each end member's own lowest state, which for ScAlO3 has no moments.", "The structure is the supercell's average, in GdAlO3's symmetry, and the atoms lie up to 0.17 Å from its sites. A learned potential took the relaxation's first steps, and DFT finished it.", "The formation energy is relative to ferromagnetic hcp Gd, hcp Sc (ferromagnetic in r²SCAN, unlike the real metal; the moments lower it by about 40 meV per atom), fcc Al and O₂ molecules."], "on_the_method": {"known_error": "In our tests on 19 crystals other than halides to which it gave over 6 eV, HSE06 missed the measured gap, mostly an edge of absorption, by 0.65 eV on average, and was usually too narrow."}}, "run_times": {"this_property": ["r²SCAN single point, 14 runs (20 atoms): from 13 s (54 k-points, spin-polarised, light settings) to 69 s (200 k-points, spin-polarised) on 4 vCPUs, summing to 4.8 min.", "r²SCAN single point, 10 runs (spin-polarised): from 7 s (40 atoms, 3×3×3 k-mesh, light settings) to 3.7 min (80 atoms, 48 k-points) on 16 vCPUs (AMD EPYC), summing to 5.3 min.", "r²SCAN relaxation, 3 runs: from 8 s (20 atoms, 54 k-points, spin-polarised, 6 steps) to 3.4 min (80 atoms, 3×3×3 k-mesh, spin-polarised, 5 steps) on 16 vCPUs (AMD EPYC), summing to 3.6 min.", "r²SCAN relaxation (20 atoms, 36 k-points, 5 steps): 14 s on 4 vCPUs (AMD EPYC).", "r²SCAN single point with band energies, 4 runs: from 8 s (20 atoms, 72 k-points, bands at 91 k-points) to 5.2 min (80 atoms, 48 k-points, bands at 36 k-points, spin-polarised) on 16 vCPUs (AMD EPYC), summing to 9.8 min.", "r²SCAN single point with band energies, 3 runs (20 atoms): from 13 s (72 k-points, bands at 30 k-points) to 2.5 min (200 k-points, bands at 18 k-points, spin-polarised) on 4 vCPUs, summing to 4.4 min.", "The learned potential PET-MAD, first guess at the structure, which DFT may not use (20 atoms): 11 s on 4 vCPUs (Intel Xeon).", "The learned potential PET-OMat, relaxations of the shaken end members, with the choice of their supercell (80 atoms): 26 s on 4 vCPUs (Intel Xeon).", "icet and the learned potential PET-OMat, search for a special quasirandom structure, and its relaxation to start DFT from (80 atoms): 30 s on 4 vCPUs (Intel Xeon).", "HSE06 single point with band energies (80 atoms, 8 k-points, bands at 1 k-point, spin-polarised): 3.6 min on 32 vCPUs (AMD EPYC).", "Together these used 7.6 vCPU-hours.", "Its runs, timed or not, include those on its pure end members."]}}